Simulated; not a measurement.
{"formula": "VNi15Sb4", "space_group": "P4/mmm", "property": "Bader charges", "method": {"name": "r²SCAN, with Bader's analysis of the density", "program": "our DFT code", "known_error": "In our tests on over 100 crystals, our DFT code's and VASP's mean charges of an element differed by 0.01 e in the median, and by about 0.3 e at most, in perchlorates, where our DFT code's match a calculation with all the electrons."}, "notes": ["Sites are numbered by element in the order of the structure's list, and are given only where an element's atoms differ by 0.05 e or more.", "A Bader charge is not an oxidation state: in a salt it's usually smaller, and in an alloy it also counts how the atoms share the space.", "Our own script averages the atoms' charges, and gives any maximum of the density on a bond between two like atoms of a non-metal or metalloid to those atoms.", "Electrons between the atoms, as in an electride, count as an atom's unless the density has a maximum there.", "The values leave out spin–orbit coupling."], "caution": "The crystal's structure or ground state is in some doubt; see the notes after the results.", "structure": {"cell": {"a": 3.665, "c": 18.241}, "sites": [["V", "1a", 0, 0, 0], ["Ni", "1c", 0.5, 0.5, 0], ["Ni", "2e", 0, 0.5, 0.5], ["Ni", "2h", 0.5, 0.5, 0.1938], ["Ni", "2h", 0.5, 0.5, 0.3984], ["Ni", "4i", 0, 0.5, 0.0897], ["Ni", "4i", 0, 0.5, 0.2961], ["Sb", "2g", 0, 0, 0.194], ["Sb", "2g", 0, 0, 0.3978]], "relaxed_in": "r²SCAN", "starting_structure": "a calculated one from the Alexandria database"}, "values": {"mean_charges_e": {"V": 1.15, "Ni": -0.15, "Sb": 0.29}, "charges_of_unlike_sites_e": {"Ni1": -0.29, "Ni2": -0.1, "Ni3": -0.11, "Ni4": -0.11, "Ni5": -0.24, "Ni6": -0.1, "Sb1": 0.26, "Sb2": 0.32}, "mean_basin_volumes_Å3": {"V": 9.2, "Ni": 11.4, "Sb": 16.3}}, "ground_state": {"method": "r²SCAN", "program": "our DFT code", "energy_above_hull_meV_per_atom": 42, "magnetic_order": "ferromagnetic", "kind_of_order_is_decided_in_this_method": false}, "notes_on_the_results": {"notes": ["The remaining notes are on the crystal's structure and ground state.", "The magnetic order is undecided, since the lowest states are too close to rank with confidence. DFT often gives a metal weak moments that the real one lacks, so this one's may not be real."]}, "run_times": {"this_property": ["Our DFT code, r²SCAN single point with Bader charges (20 atoms, 900 k-points, spin-polarised): 10 min on 16 vCPUs (Intel Xeon)."]}}